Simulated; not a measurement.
{"formula": "LaAs2", "space_group": "Cc", "property": "point defect", "of": {"defect": "Sn on As's site", "site": ["As", "4a", 0.3136, 0.0256, 0.6752]}, "method": {"name": "DD-RSH-CAM supercell at one k-point, with the atoms held where r²SCAN left them after a search in PBEsol, and corrected for its size", "program": "VASP 6.6.1, with our DFT code for the band gap and the permittivities, and pydefect 0.10.1 for the correction", "known_error": "Four deep acceptors' levels were 0.4 to 1.2 eV deeper than measured."}, "notes": ["Each charge's spin was chosen at a k-point that splits degenerate levels, and in PBEsol unless another came close there, so a higher one may be the true one. Only the nearest neighbours are listed, so longer bonds may be left out."], "caution": "Some of these results are doubtful; see the notes after them.", "values": {"host_band_gap_eV": 0.87}, "structure": {"cell": {"a": 12.981, "b": 14.556, "c": 9.155, "beta": 134.81}, "sites": [["La", "4a", 0, 0.0405, 0], ["La", "4a", 0.1048, 0.4584, 0.304], ["La", "4a", 0.1833, 0.2218, 0.6023], ["La", "4a", 0.3898, 0.1973, 0.2067], ["As", "4a", 0.0803, 0.1286, 0.7864], ["As", "4a", 0.2029, 0.3772, 0.0967], ["As", "4a", 0.2926, 0.1274, 0.4276], ["As", "4a", 0.3136, 0.0256, 0.6752], ["As", "4a", 0.3201, 0.3735, 0.9687], ["As", "4a", 0.3947, 0.3725, 0.6937], ["As", "4a", 0.479, 0.1188, 0.9879], ["As", "4a", 0.4858, 0.2477, 0.6289]], "relaxed_in": "r²SCAN", "starting_structure": "a measured one from the Crystallography Open Database"}, "ground_state": {"method": "r²SCAN", "program": "our DFT code", "energy_above_hull_meV_per_atom": 0, "magnetic_order": "none"}, "notes_on_the_results": {"notes": ["Charges from +1 to −1 were calculated, in a supercell of 48 atoms whose images lie 9.8 Å apart. There, at one mean-value k-point, away from Γ, VASP relaxed twelve defect structures with PBEsol, and then, with r²SCAN, the best at each charge that the defect held. A relaxation stops, often at its first step in the second functional, once it is predicted to gain under 4 meV more in the first or 8 meV in the second, and that gain is counted. One that runs out of steps may have up to 50 meV left. The size correction (after Kumagai and Oba) uses a static permittivity of 25 to 26 by axis. Of three sites it is on the one that is lowest at a charge of −1, by 0.17 and 0.92 eV in PBEsol. Its other charges were started only there, and on another site its levels may differ. Of the eight sites that As has, only three were calculated.", "VASP then ran DD-RSH-CAM on two of the defect's structures and on the perfect cell, with the atoms held. Those are the states that were stable in r²SCAN or might become so, and the hybrid hasn't tested any other charge. The valence-band top is the perfect cell's highest level, moved by r²SCAN's step from its k-point to the true top, and the gap of 0.9 eV is DD-RSH-CAM's by our DFT code. DD-RSH-CAM's share of exact exchange falls from 100% at short range to 6% at long range, which is the inverse of the crystal's electronic permittivity, and is half way between at 0.4 Å.", "A charge of +1 isn't counted, since its last carriers are probably the band's own, which only so small a cell holds near the defect.", "As the Fermi level rises through the gap, the defect's charge seems to go from +1 to −1. (+1/−1) isn't settled: at a charge of 0, the search for a trapped hole found only one that is spread over many atoms, whose depth this method can't give. The charge of +1 may not be stable at all, since the state at a charge of 0 may lie lower.", "Counting from the valence-band top, the study from r²SCAN's energies, in HSE06's gap of 1.1 eV, has (+1/−1) unsettled at 0.18 eV. Not all of that study's levels are settled.", "At a charge of −1, it has 4 As at 2.70 to 3.22 Å and 3 La at 3.21 to 3.27 Å, where As had 4 As at 2.45 to 3.42 Å and 3 La at 3.07 to 3.30 Å. At a charge of +1, with two unpaired electrons, it has 3 As at 2.66 to 3.20 Å, where As had 2 As at 2.45 to 2.56 Å.", "At a charge of +1 a carrier has a wide orbital, which in so small a cell gains up to 0.11 eV too much by exchange with itself, so it may be bound that much less.", "Much of the conduction-band bottom lies on La, whose 4f levels r²SCAN misplaces, so the defect's levels are less sure than usual.", "These further numbers aren't settled. By DD-RSH-CAM's own states, at +1 and −1, (+1/−1) lies 0.20 eV above the valence-band top. The energy of so spread a hole depends on the cell. At its one k-point, the perfect crystal's highest filled level lies 0.19 eV below the valence-band top, and the hole gains up to 0.11 eV by exchange with itself.", "In r²SCAN another spin lay about as low at a charge of +1. The hybrid wasn't run with that spin, so such a charge may be more stable than it seems here.", "Another form of this crystal is 1 meV per atom lower, so this one may be unstable to a distortion that this supercell can't hold.", "The remaining notes are on the crystal's structure and ground state.", "At its size, the gap in r²SCAN is typically 20 to 40% too narrow, by our tests, and can be under half the real one."]}, "run_times": {"this_property": ["Our DFT code, r²SCAN DFPT permittivity and Born charges with their ground state (24 atoms, 48 k-points, further k-points of its own for the field's response): 5.9 min on 16 vCPUs (Intel Xeon).", "Our DFT code, RPA@r²SCAN dielectric matrix at one q-point with its ground state (24 atoms, 1 k-point, 2,560 empty bands, 100 eV screening cutoff): 1.7 min on 16 vCPUs (Intel Xeon).", "Our DFT code, DD-RSH-CAM single point (24 atoms, 3×3×3 k-mesh): 7.4 min on 32 vCPUs (Intel Xeon).", "Our DFT code, DD-RSH-CAM's screened stand-in single point with band energies (24 atoms, 3×3×3 k-mesh, bands at 3 k-points): 7.3 min on 32 vCPUs (Intel Xeon).", "Our DFT code, r²SCAN single point (24 atoms, 16 k-points): 32 s on 4 vCPUs (Intel Xeon).", "Our DFT code, HSE06 single point with band energies (24 atoms, 3×3×3 k-mesh, bands at 3 k-points): 11 min on 32 vCPUs (Intel Xeon).", "Our DFT code, r²SCAN single point with band energies (24 atoms, 36 k-points, bands at 4 k-points): 29 s on 16 vCPUs (Intel Xeon).", "Our DFT code, r²SCAN DFPT Γ-point phonons, permittivity and Born charges with their ground state (24 atoms, 48 k-points, further k-points of its own for the field's response): 14 min on 16 vCPUs (Intel Xeon).", "pydefect, finite-size charge corrections, 14 runs: 2 to 4 s each on 4 vCPUs, summing to 38 s.", "Its runs, timed or not, include those on the perfect crystal, and the semilocal search for the defect's structures."]}}